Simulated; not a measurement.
{"formula": "La4SbAs2P", "space_group": "P2/m", "property": "relaxed structure and formation energy", "method": {"name": "r²SCAN+rVV10", "program": "dft"}, "notes": ["A learned potential took the relaxation's first steps, and DFT finished it. No distortion of lower symmetry was looked for, except any that an order of spins or orbitals brings, so the crystal may be unstable against one.", "The values with spin–orbit coupling rest on a further run, with no atom moved. All the others leave it out.", "The hull is built from a list of measured and predicted phases of these elements, in the same method. Most of those were relaxed by a learned potential and then loosely by DFT, which in a few left the potential's cell as it was.", "A label such as La1 counts that element's sites, in the structure's order.", "Our list of phases has no other structure of this formula, so none was compared."], "caution": "Some of these results are doubtful; see the notes after them.", "values": {"formation_energy_eV_per_atom": -1.718, "energy_above_hull_meV_per_atom": 34, "cohesive_energy_eV_per_atom": 5.39, "band_gap_eV": 0.0, "states_at_fermi_level_per_eV_per_atom": 0.03, "unenhanced_sommerfeld_coefficient_mJ_per_K2_per_mol_of_atoms": 0.08, "density_g_per_cm3": 5.87, "volume_Å3_per_atom": 30.32, "magnetic_order": "none", "formation_energy_with_spin_orbit_eV_per_atom": -1.722, "band_gap_with_spin_orbit_eV": 0.0, "states_at_fermi_level_with_spin_orbit_per_eV_per_atom": 0.04, "dimensions_of_bonding": 3, "is_polar": false, "nearest_neighbours_Å": {"La–As": 3.06, "La–P": 3.1, "La–Sb": 3.18}, "neighbours": {"La1": "3 As (1 at 3.06 and 2 at 3.14 Å), 2 P at 3.10 Å and 1 Sb at 3.18 Å", "La2": "3 As (2 at 3.06 and 1 at 3.14 Å), 1 P at 3.10 Å and 2 Sb at 3.18 Å [LaAs₃P, with angles of 91, 92 and 177°]", "Sb": "6 La at 3.18 Å [octahedron]", "As1": "6 La at 3.14 Å", "As2": "6 La at 3.06 Å", "P": "6 La at 3.10 Å"}, "lowest_mixture_of_other_formulas": [{"formula": "LaAs", "space_group": "Fm-3m", "share_of_atoms": 0.5, "formation_energy_eV_per_atom": -1.834, "structure_is_from": "the Materials Project"}, {"formula": "LaP", "space_group": "Fm-3m", "share_of_atoms": 0.25, "formation_energy_eV_per_atom": -1.819, "structure_is_from": "the Materials Project"}, {"formula": "LaSb", "space_group": "Fm-3m", "share_of_atoms": 0.25, "formation_energy_eV_per_atom": -1.52, "structure_is_from": "the Materials Project"}], "energy_above_that_mixture_meV_per_atom": 34}, "structure": {"cell": {"a": 7.636, "b": 4.404, "c": 7.649, "beta": 109.43}, "sites": [["La", "2m", 0.2511, 0, 0.7418], ["La", "2n", 0.2577, 0.5, 0.2615], ["Sb", "1a", 0, 0, 0], ["As", "1e", 0.5, 0.5, 0], ["As", "1g", 0.5, 0, 0.5], ["P", "1f", 0, 0.5, 0.5]], "relaxed_in": "r²SCAN+rVV10", "before_relaxation": {"source": "a calculated one from the Alexandria database", "space_group": "P2/m", "cell": {"a": 7.647, "b": 4.413, "c": 7.666, "beta": 109.41}, "sites": [["La", "2m", 0.2506, 0, 0.7412], ["La", "2n", 0.2574, 0.5, 0.2621], ["Sb", "1a", 0, 0, 0], ["As", "1e", 0.5, 0.5, 0], ["As", "1g", 0.5, 0, 0.5], ["P", "1f", 0, 0.5, 0.5]]}}, "notes_on_the_results": {"notes": ["The states at the Fermi level are averaged over about 0.1 eV. Its bands overlap so little that this average may be what gives it most of them, so they and the Sommerfeld coefficient are only rough.", "Through its 3 As and 2 P, La1 shares edges with 8 La, and corners with 9 La (La–P/As–La 92 to 180°). Through its 3 As and 1 P, La2 shares edges with 5 La, and corners with 10 La (La–As/P–La 92 to 180°). That count leaves out Sb.", "The formation energy is relative to double hcp La, rhombohedral Sb, grey As and black P (measured enthalpies usually start from red P or else from white P, which lies higher).", "No lower state came from starting with parallel spins.", "It has no gap, as the valence and conduction bands overlap, by at least 0.09 eV.", "With spin–orbit coupling it has no gap, as the valence and conduction bands overlap by at least 0.18 eV. Without it there is none, as they overlap by at least 0.09 eV. The two overlaps come from different k-points, so a change in them needn't all be the coupling's.", "Its bands, in r²SCAN+rVV10, touch or overlap only slightly, and that functional can close a real gap."], "on_the_method": {"known_error": "On compounds with a large volume per atom in our tests, it missed measured formation enthalpies by 0.06 eV per atom and volumes by 1.7% on average. Its competing phases and elements may have used any of our builds. Put on one zero, their energies agreed within 0.13 meV per atom in nine of ten, but about one magnetic run in fifty ended in another state."}}, "run_times": {"relaxation_and_ground_state": ["The learned potential PET-MAD, first guess at the structure, which DFT may not use (8 atoms): 16 s on 4 vCPUs (AMD EPYC).", "r²SCAN+rVV10 single point, 2 runs (8 atoms): 13 s (128 k-points, light settings) and 14 s (36 k-points, spin-polarised) on 4 vCPUs (AMD EPYC).", "r²SCAN+rVV10 single point, 3 runs (8 atoms): from 9 s (128 k-points, spin-polarised, light settings) to 12 s (384 k-points) on 16 vCPUs (AMD EPYC), summing to 30 s.", "r²SCAN+rVV10 relaxation (8 atoms, 144 k-points, 4 steps): 10 s on 16 vCPUs (AMD EPYC).", "r²SCAN+rVV10 single point with band energies, 2 runs (8 atoms, 200 k-points): 10 s (bands at 24 k-points) and 14 s (bands at 269 k-points) on 16 vCPUs (AMD EPYC).", "r²SCAN+rVV10 single point with density of states (8 atoms, 80 k-points, 640-point k-mesh for the density of states): 15 s on 16 vCPUs (AMD EPYC).", "r²SCAN+rVV10+SOC single point with density of states (8 atoms, 80 k-points, 640-point k-mesh for the density of states): 2.3 min on 16 vCPUs (AMD EPYC).", "r²SCAN+rVV10+SOC single point with band energies (8 atoms, 80 k-points, bands at 14 k-points): 16 s on 16 vCPUs (AMD EPYC).", "Together these used 66 vCPU-minutes."]}}